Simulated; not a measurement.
{"formula": "Nd2Cu2O5", "space_group": "Pbam", "property": "orbital make-up of the electronic states", "method": {"name": "r²SCAN+U (U = 3 eV on Cu), with Löwdin's projections of the states", "program": "our DFT code", "known_error": "In our tests on eleven compounds of Cr to Ni, VASP's U, which acts on other orbitals than our DFT code's, gave the d states 1 to 9 points more of the valence edge, in one made the lowest empty state another band's, and moved the d states' centre up by up to 0.4 eV and the anion's p down by up to 0.6 in the five where those were compared, while another choice of orbitals often changes a share by 10 to 60% of itself."}, "notes": ["Our DFT code projects the states on free atoms' orbitals, made orthogonal by Löwdin's method, and our own script averages over energy, so counts and shares are approximate.", "A shell's centre is the mean energy of the middle 80% of its filled states, over all its element's atoms, and its marks are the means around their 10% and 90% points. Its count includes its share of the bonds, so a formally empty shell has one too.", "What a shell has below the lowest energy that is counted, as in the 2s bands of N, O and F, is left out, so its count can be short.", "Energies are from the valence-band top, and states are counted down to −12 eV. A shell may have gaps between its marks, so its centre is a mean and needn't be a level. Weight in a distant band can pull a mark far out, and the centre too.", "The U lowers the filled states of the shell that it acts on and raises the empty ones, so these figures depend on its size.", "The shares of the highest filled and the lowest empty state are means over any states that are degenerate with them. Those within 0.3 eV can differ, since a flatter band nearby can outweigh that state.", "The rest of the states lies in shells that aren't named, such as most elements' outer s, or in no orbital, as between the atoms. Most metals' empty p shells aren't projected on, so their neighbours' counts and shares take in part of that weight.", "The d shell of Nd is wide enough to take in part of the neighbours' states, so its weight in the filled states can be too high.", "The remaining notes are on the crystal's structure and ground state.", "Nd is calculated as trivalent, with its 4f electrons held in the core, so their moment and levels are left out. Its PAW file is pslibrary's, regenerated with an added f projector that was set by agreement with VASP.", "In our tests on ten oxides and oxychlorides of divalent Cu, the gap in r²SCAN with a U missed measured ones by 0.4 eV on average, and was from 1.0 too narrow to 0.4 too wide.", "r²SCAN+U can choose the wrong magnetic order, or give one to a crystal that really has none."], "caution": "The crystal's structure or ground state is in some doubt; see the notes after the results.", "structure": {"cell": {"a": 5.728, "b": 10.016, "c": 3.77}, "sites": [["Nd", "4g", 0.1451, 0.1505, 0], ["Cu", "4h", 0.1894, 0.4064, 0.5], ["O", "2b", 0, 0, 0.5], ["O", "4g", 0.2249, 0.4007, 0], ["O", "4h", 0.0891, 0.7034, 0.5]], "relaxed_in": "r²SCAN+U (U = 3 eV on Cu)", "starting_structure": "a calculated one from the Materials Project"}, "values": {"filled_shells": {"Nd 5d": {"electrons_per_atom": 1.2, "centre_eV": -3.18, "lower_mark_eV": -5.4, "upper_mark_eV": -1.5}, "Cu 3d": {"electrons_per_atom": 9.2, "centre_eV": -3.6, "lower_mark_eV": -5.5, "upper_mark_eV": -1.4}, "O 2p": {"electrons_per_atom": 5.0, "centre_eV": -2.73, "lower_mark_eV": -5.4, "upper_mark_eV": -0.9}}, "shares_within_0.3_eV_of_the_valence_band_top_percent": {"O 2p": 68, "Cu 3d": 26, "Nd 5d": 2, "the rest": 4}, "shares_within_0.3_eV_of_the_conduction_band_bottom_percent": {"Cu 3d": 61, "O 2p": 27, "Nd 5d": 2, "the rest": 9}, "shares_of_the_highest_filled_state_percent": {"O 2p": 70, "Cu 3d": 25, "Nd 5d": 2, "the rest": 4}, "shares_of_the_lowest_empty_state_percent": {"Cu 3d": 63, "O 2p": 21, "Nd 5d": 3, "the rest": 12}}, "ground_state": {"method": "r²SCAN+U", "program": "our DFT code", "energy_above_hull_meV_per_atom": 32, "magnetic_order_without_4f_moments": "antiferromagnetic"}, "notes_on_the_results": {"notes": ["The remaining notes are on the crystal's structure and ground state.", "The electrons with a U may settle in several states, and this is the lowest that a search found in this cell."]}, "run_times": {"this_property": ["Our DFT code, r²SCAN+U single point with density of states (36 atoms, 60 k-points, 480-point k-mesh for the density of states, spin-polarised): 1.9 min on 16 vCPUs (AMD EPYC)."]}}